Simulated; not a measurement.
{"formula": "Ag2SnTeSe2", "space_group": "Cmc2_1", "property": "Pockels effect", "method": {"name": "r²SCAN perturbation theory for χ⁽²⁾, the Raman tensors and the Born charges, and r²SCAN+rVV10 finite displacements for the vibrations at Γ, in a clamped cell at 0 K and at low optical frequency", "program": "The DFT code, with our own scripts for combining those by Veithen, Gonze and Ghosez's formula", "known_error": "The error of these figures isn't known, since our tests against measurement counted no such run."}, "notes": ["If spin–orbit coupling, which this response leaves out, makes the real gap narrower than r²SCAN's is without it, the electrons' response is probably larger, and if it closes or inverts the gap these values don't hold.", "Where a cation has a lone pair, as Pb, Bi and Sn can, r²SCAN can greatly overstate the polar distortion, as it did in PbTiO₃ and Sn₂P₂S₆.", "The remaining notes are on the crystal's structure and ground state.", "The ground state's two gaps alone don't show whether spin–orbit coupling has inverted the bands.", "r²SCAN+rVV10 puts Cu's and Ag's filled d levels too high, so such a compound's gap is typically 0.6 to 1.1 eV too narrow, and can close."], "caution": "Some of these results are doubtful; see the notes after them.", "structure": {"cell": {"a": 12.781, "b": 7.557, "c": 7.246}, "sites": [["Ag", "8b", 0.1724, 0.1549, 0], ["Sn", "4a", 0, 0.3161, 0.4534], ["Te", "4a", 0, 0.3271, 0.8446], ["Se", "8b", 0.1682, 0.1672, 0.3611]], "relaxed_in": "r²SCAN+rVV10", "starting_structure": "a calculated one from the Alexandria database"}, "values": {"largest_r_pm_per_V": null, "largest_n3r_pm_per_V": null, "largest_n3r_over_the_permittivity_along_the_field_pm_per_V": null}, "ground_state": {"method": "r²SCAN+rVV10", "program": "dft", "energy_above_hull_meV_per_atom": 61, "magnetic_order": "none"}, "notes_on_the_results": {"notes": ["This run failed a check, so its figures are only in these notes, as calculated, and aren't given as values. In r²SCAN+rVV10 the gap is only 0.24 eV, under our limit of 0.3 eV, below which a response of third order may be far off. In r²SCAN+rVV10 the least direct gap is only 0.25 eV, under our limit of 0.7 eV, below which a response of third order depends strongly on the gap, and may not be converged. In r²SCAN+rVV10 the least direct gap is only 0.25 eV, under our limit of 0.3 eV, below which the response to a field may not be converged.", "The electrons' response keeps r²SCAN's own gap, which is about 0.3 eV on its k-mesh, though a mesh can miss the band edges. The cell is clamped, as above its acoustic resonances, so the part that a piezoelectric strain adds is left out.", "r in pm/V, with its electrons' and its ions' parts in brackets, and x, y and z along a, b and c: r₃₃ = −20.2 (−17.4, −2.78), r₁₃ = +7.31 (+6.07, +1.24), r₅₁ = +7.05 (+5.26, +1.79), r₂₃ = +2.27 (+1.18, +1.08), r₄₂ = +1.90 (+1.12, +0.78), and symmetry gives the rest.", "The largest coefficient for any polarisation of the light and direction of the field is 20.2 pm/V, for light polarised along c and a field along c. The clamped permittivity along that field is 14.9.", "Of that coefficient, taken as positive, the electrons give +17.4 pm/V and the ions +2.78. The ions' largest parts come from the vibrations at 150 cm⁻¹ (+2.50 pm/V, with its kinetic energy 51% on Se, 26% on Ag and 16% on Sn), 223 cm⁻¹ (+0.95 pm/V, with 66% on Se and 32% on Sn) and 167 cm⁻¹ (−0.69 pm/V, with 48% on Te, 33% on Sn and 15% on Se).", "The electrons' refractive index n at low frequency is 3.176 for light polarised along a, 3.321 along b and 3.414 along c. A field E changes the refractive index n by −n³rE/2.", "The product n³r reaches 805 pm/V, for about the same light and field as r.", "The ratio of n³r to the clamped permittivity along the field reaches 53.9 pm/V, for about the same light and field as r."]}, "run_times": {"this_property": ["r²SCAN DFPT Raman tensors and χ⁽²⁾ with their ground state (12 atoms, 36 k-points, 288-point k-mesh for the density and further k-points of its own for the field's response): 28 min on 16 vCPUs (AMD EPYC).", "r²SCAN+rVV10 finite-difference Γ-point phonons with their ground state (12 atoms, 5×5×5 k-mesh): 13 s on one H100 GPU.", "r²SCAN DFPT permittivity and Born charges with their ground state (12 atoms, 5×5×5 k-mesh, further k-points of its own for the field's response): 10 min on 4 vCPUs (Intel Xeon 6975P-C).", "Together these used 8.1 vCPU-hours and 13 s of an H100."]}}